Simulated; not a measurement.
{"formula": "GaN", "space_group": "P6_3mc", "property": "point defect", "of": {"defect": "K on Ga's site"}, "method": {"name": "r²SCAN supercell at one k-point, searched from several starting structures in PBEsol, relaxed in VASP, given its energies by single points in our DFT code, corrected for its size, and set against HSE06's band edges, with VASP's changes of energy in a larger supercell of 140 atoms", "program": "VASP 6.6.1 for the supercells' structures, with our DFT code for their energies, our DFT code for the band edges and the permittivity, and pydefect 0.10.1 for the correction", "known_error": "This sort of defect wasn't checked systematically, but donors' levels deeper than 0.1 eV were 0.4 eV from measured ones on average, and anion vacancies' 0.6 eV, and localised holes were up to 0.8 eV too deep; formation energies were 0.5 eV off for Schottky and Frenkel pairs, nearly all in halides, and a like calculation of neutral oxygen vacancies was 0.8 eV off; those tests had no larger supercell. All those tests but the oxygen vacancies' had VASP's energies for the supercells, and not our DFT code's. The cells weren't relaxed again in our DFT code, which would usually change the energies only slightly."}, "notes": ["Charges from +2 to −2 were calculated, in a supercell of 72 atoms whose images lie 9.5 Å apart. There, at one mean-value k-point, away from Γ, VASP relaxed 24 defect structures with PBEsol, and then, with r²SCAN, the best at each charge that the defect held. A relaxation stops, often at its first step in the second functional, once it is predicted to gain under 4 meV more in the first or 8 meV in the second, and that gain is counted. One that runs out of steps may have up to 50 meV left. The size correction (after Kumagai and Oba) uses a static permittivity of 9.6 to 10.6 by axis.", "The remaining notes are on the crystal's structure and ground state.", "The gap in r²SCAN is typically 20 to 30% too narrow, by our tests."], "caution": "Some of these results are doubtful; see the notes after them.", "structure": {"cell": {"a": 3.183, "c": 5.183}, "sites": [["Ga", "2b", "1/3", "2/3", 0], ["N", "2b", "1/3", "2/3", 0.3768]], "relaxed_in": "r²SCAN", "starting_structure": "a calculated one from the Materials Project"}, "values": {"host_band_gap_eV": 3.2, "stable_charges": [1, 0, -1, -2], "transition_levels": [{"charges": "+1/0", "above_valence_band_eV": 0.86, "below_conduction_band_eV": 2.34}, {"charges": "0/-1", "above_valence_band_eV": null, "below_conduction_band_eV": null}, {"charges": "-1/-2", "above_valence_band_eV": 1.78, "below_conduction_band_eV": 1.42, "kind": "hole localised at the defect"}], "formation_energy_with_fermi_level_at_valence_band_top_eV": {"+1": 5.9, "0": 6.75, "-1": 7.9, "-2": 9.67}, "formation_energy_with_fermi_level_in_mid_gap_eV": 6.3, "growth_for_these_energies": {"favours_the_defect": "most", "chemical_potentials_from_elements_at_0_K_eV": {"K": -0.16, "Ga": -0.28}, "in_equilibrium_with": ["N₂ gas at 1000 K and 1 bar", "solid K₂Ga₃ from the Materials Project"]}, "unpaired_electrons": {"+1": 3, "0": 2, "-1": 1, "-2": 0}}, "ground_state": {"method": "r²SCAN", "program": "our DFT code", "energy_above_hull_meV_per_atom": 0, "magnetic_order": "none"}, "notes_on_the_results": {"notes": ["Aligned by the mean electrostatic potential, HSE06's valence-band top lies 0.56 eV below r²SCAN's, and its conduction-band bottom 0.30 eV above r²SCAN's, whose gap is 2.34 eV with the supercell's settings. Unless it is said below, a deep level stays put while those edges move, so its depth changes by that edge's shift.", "The formation energies and levels are from single points in our DFT code with r²SCAN, at the same k-point, on the structures that VASP relaxed: the perfect cell's and the defect's at charges of +2, +1, 0, −1 and −2, and also as the trapped hole distorts it. The elements' energies are our DFT code's too, as the chemical potentials are. The structures, the spins, the orbitals that decide which states count, the changes in the larger supercell and the relaxation that follows a capture are VASP's. So are r²SCAN's own gap and band edges above.", "With r²SCAN, VASP also relaxed the states that are stable or nearly so in a larger supercell, of 140 atoms whose images lie 12.2 Å apart, and corrected them likewise. That changed their energies by +0.10 eV at +1, +0.11 eV at 0, −0.12 eV at −1, −0.09 eV at −1 with the hole trapped, −0.11 eV at −1 with the hole trapped in another way and −0.45 eV at −2. The results include those changes, while the structures, the relaxation that follows a capture and any other state's energy are the first cell's. Counting from the valence-band top, the first cell alone gave (0/−1) not settled; (−1/−2) at 2.14 eV. A still larger cell might move (+1/0) and (−1/−2) by up to as much again, either way.", "The level (0/−1) isn't settled, since if the localised hole comes out too deep, it comes out too near the valence band. The crossing (0/−2) doesn't depend on that, and lies 1.46 eV above the valence-band top. At the level (−1/−2) the hole is localised on a single N (one with 3 Ga and 1 K neighbours). Its energy is taken from the orbital that it empties, in the distorted cell with that orbital filled, since r²SCAN would spread it out, and moves with the valence-band top from r²SCAN to HSE06.", "At a charge of −2, it has 4 N at 2.41 to 2.45 Å, where Ga had 4 N at 1.95 Å, and lies 0.3 Å off the site, and one N atom has moved 0.8 Å away from the defect's site. At a charge of 0, with two unpaired electrons and 74% of the atoms' spin on three N and one K, it has 4 N at 2.38 to 2.43 Å, where Ga had 4 N at 1.95 Å. At a charge of +1, with three unpaired electrons and 77% of the atoms' spin on four N and one K, it has 4 N at 2.40 Å, where Ga had 4 N at 1.95 Å. At a charge of −1 the defect has the localised hole. 42% of its orbital is on one N, with 16% on one K and 21% in all on two more N nearby. The first N's 3 bonds to Ga, of 1.86 Å, lengthen by between 0.03 and 0.06 Å, and its bond to K, of 2.41 Å, shortens by 0.08 Å.", "No figures are given for its capture of an electron at a charge of −1, since the larger supercell changed the energies of the two charges very unequally, but the atoms' relaxation between them was calculated only in the smaller one.", "These numbers aren't settled, and are only for information. Counted from the valence-band top, the runs put the level (0/−1) at 1.14 eV.", "With the Fermi level at the valence-band top, the formation energy is 7.74 eV at a charge of +2. By these runs that charge is never stable, and in a larger cell the defect may not keep it.", "N₂ is taken as no richer than at 1000 K and 1 bar, and all else is at 0 K. The supercell's shape and volume were held, and the strain around this K reaches its images, so the formation energies may be too high or too low.", "In GaN, two holes that spread as far over their neighbours as this one still came out about 0.2 eV too deep in the larger supercell. Each charge's spin was chosen at a k-point that splits degenerate levels, and in PBEsol unless another came close there, so a higher one may be the true one. Only the nearest neighbours are listed, so longer bonds may be left out. HSE06 often makes so wide a gap too narrow, by a few tenths of an eV or, in the widest, by over 2 eV, so levels may lie further from one edge or both than is given, and one just inside the true gap may be missed. The edges' error also passes into the formation energies of charged states, and of those with a shallow or localised carrier.", "The functionals r²SCAN, HSE06 and DD-RSH-CAM agree that this defect can turn positive (a donor level) or negative (an acceptor level), and that it is stable at a charge of +1, 0, −1 and −2. A level counts here however deep it is, and needn't dope the crystal. Of the levels that can be compared, (0/−1) differs most: HSE06 and DD-RSH-CAM put it 36% and 48% of the way up their gaps, and differ by 12% of the gap. Levels that aren't settled in r²SCAN are left out of this comparison, and the functionals may differ more on those. These results aren't independent: each hybrid starts from r²SCAN's structures and spins and tries no other charge, and r²SCAN takes HSE06's band edges. The programs differ too, since r²SCAN's energies are our DFT code's and a hybrid's are VASP's, which can account for part of any disagreement. In r²SCAN, the two programs put this defect's levels up to 0.04 eV apart, or 1.2% of the gap."]}, "run_times": {"this_property": ["Our DFT code, r²SCAN single point, 8 runs: from 5 s (4 atoms, 245 k-points) to 1.7 min (72 atoms, 1 k-point, spin-polarised, charged cell) on 4 vCPUs, summing to 7.8 min.", "Our DFT code, HSE06 single point (4 atoms, 245 k-points): 9 s on 16 vCPUs (AMD EPYC).", "Our DFT code, r²SCAN single point with band energies, 2 runs (4 atoms, 486 k-points): 3 s (bands at 4 k-points) and 12 s (bands at 28 k-points) on 4 vCPUs.", "Our DFT code, r²SCAN DFPT Γ-point phonons, permittivity and Born charges with their ground state (4 atoms, 486 k-points, further k-points of its own for the field's response): 17 s on 4 vCPUs (AMD EPYC).", "pydefect, finite-size charge corrections, 36 runs: 2 to 5 s each on 4 vCPUs, summing to 97 s.", "Its runs, timed or not, include those on the perfect crystal, and any on an element, but not those behind its hull of competing phases."]}}